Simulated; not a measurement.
{"formula": "Hf6ZrIn", "space_group": "Amm2", "property": "optical response and colour of a metal", "method": {"name": "r²SCAN", "program": "dft", "known_error": "In our tests on 21 metals, its reflectance near 633 nm missed the measured one by 4 percentage points in the median, but by 19 to 28 in copper, TiN and AuAl₂, and in an earlier test by 38 in VN."}, "notes": ["The spectrum is that of independent particles, without local fields or spin–orbit coupling. The free electrons' damping isn't calculated, but taken as 0.1 eV. The transitions between bands are smeared by 0.1 eV, and their lifetimes, which would smooth peaks and dips, are left out.", "A reflectance is a flat surface's at normal incidence, and the colour is that of its mirror reflection in daylight. They and ε are means over polarisations. The film is free-standing and has that mean ε, and the sunlight is AM1.5G. The sphere is far smaller than the wavelength, and a value for a range is a mean over photon energy. The dip is the lowest clear local minimum from 390 to 750 nm, and its place is only rough.", "The lowest plasmon is taken as the first energy at which ε₁ rises through zero with an ε₂ under 2, or under 5 if that zero is sharp. The strongest peak of energy loss can lie far higher. Over 8 eV ε₁ often grazes zero, so the plasmon can be many eV wide, and another zero could have counted. Its energy hasn't been tested against measurement."], "values": {"unscreened_plasma_energy_of_free_electrons_eV": 2.9, "least_unscreened_plasma_energy_over_polarisations_eV": 2.19, "polarisation_of_plasmon_and_onset": "along b", "lowest_plasmon_eV": 16.42, "interband_onset_eV": null, "reflectance_percent": {"450 nm": 49, "550 nm": 62, "633 nm": 58, "650 nm": 57}, "permittivity_at_633_nm": {"ε1": -1.9, "ε2": 24}, "dip_in_reflectance": {"wavelength_nm": 670, "reflectance_percent": 56}, "interband_ε2": {"0.5 eV": 80, "0.75 eV": 60, "1 eV": 51, "1.25 eV": 38, "1.5 eV": 26, "2 eV": 24, "3 eV": 12, "5 eV": 8.0}, "plasmonic_quality_−ε1/ε2_at_633_nm": 0.08, "colour_CIELAB": {"L*": 81, "a*": -4, "b*": 10, "C*": 11}, "sunlight_absorbed_by_an_opaque_piece_percent": 39, "daylight_through_a_10_nm_film_percent": 22, "width_of_hyperbolic_range_eV": 0.0, "absorption_of_a_small_sphere_in_water_um2_per_um3": {"400 to 700 nm": 17, "700 to 1350 nm": 4.7}, "mean_interband_ε2_from_800_to_2500_nm": 49}, "structure": {"cell": {"a": 4.306, "b": 9.058, "c": 9.114}, "sites": [["Hf", "2a", 0, 0, 0], ["Hf", "2b", 0.5, 0, 0.2422], ["Hf", "4d", 0, 0.2476, 0.2445], ["Hf", "4e", 0.5, 0.248, 0.9966], ["Zr", "2a", 0, 0, 0.4926], ["In", "2b", 0.5, 0, 0.7459]], "relaxed_in": "r²SCAN", "starting_structure": "a calculated one from the Alexandria database"}, "ground_state": {"method": "r²SCAN", "program": "dft", "energy_above_hull_meV_per_atom": 44, "magnetic_order": "none"}, "notes_on_the_results": {"notes": ["The free electrons' plasma energy is 2.90 eV (2.2 along a, 3.2 along b and 3.1 along c). The plasmon is given for light polarised along b, where the crystal conducts best. That polarisation's ε₁ first rises through zero at 3.06 eV, but with an ε₂ of 11 that is too damped to count as a plasmon. The lowest zero that is sharp, or has little loss, is the plasmon at 16.42 eV.", "For light polarised along b, the ε₂ of the transitions between bands is already over 1 at 0.3 eV, the lowest energy that is looked at, so no onset is given. A clear window, in which it stays under 1 just above the plasmon, is looked for only where the plasmon lies under 5 eV.", "At 633 nm, by axis, ε is 2.4 + 21i along a, −4.0 + 25i along b and −4.0 + 25i along c. Depending on the polarisation, it reflects 52% along a, 60% along b and 60% along c, a contrast of 8 points.", "The absorption of a small sphere of it in water has no strong, clear peak between 0.5 and 5 eV, but rises to 66 μm² per μm³ by 5 eV. The sphere's plasmon needs ε₁ near −3.5 and a small ε₂.", "From 2.47 eV to 3.11 eV, ε₁ is negative for one polarisation and positive for another, and that is the widest of several such stretches. But to count as hyperbolic it has to be larger in size than ε₂ in both, and no such range is 0.05 eV wide. Within that stretch it comes nearest at 2.68 eV, where ε is 3.0 + 14i along a, −3.6 + 12i along b and −4.2 + 11i along c."]}, "run_times": {"this_property": ["r²SCAN single point with independent-particle optics (8 atoms, 320 k-points, 80-point k-mesh for the optics, 178 bands, k·p interpolation between the k-points): 71 s on 4 vCPUs (AMD EPYC)."]}}